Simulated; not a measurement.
{"material": "amorphous Al₂Si₂O₇ on Ge", "family": "amorphous insulators on silicon, germanium and other cubic channels", "design": {"channel": "Ge", "host": "Al", "guest": "Si", "share": 0.5, "nitrogen": 0}, "what": "one periodic stack of amorphous Al₂Si₂O₇ and Ge(001), with two interfaces", "formula": "Al26Ge88O107Si26", "method": "A stack is periodic, with two abrupt interfaces on Ge(001), and has no native oxide, interlayer, hydrogen or fixed charge. The insulator has just enough extra anions to take the electrons of the faces' cut bonds. The insulator was melted and quenched between the faces by the learned potential PET-MAD, with every mass set to 25 u, under restraints that keep the channel whole, its back bonds free of anions, the anions apart and the film unpolarised. Then r²SCAN relaxed it for up to about eight steps at one k-point, with the channel's inner planes held, and lined up the two sides by the potentials at their atoms. The insulator's edges are medians over 6 cells of the glass alone, which PET-MAD quenched and r²SCAN relaxed. They are from PBE0 with 1/ε∞ of exact exchange, in one snapshot of PET-MAD's zero-point and 300 K vibrations. The channel's edges are HSE06's at r²SCAN's lattice, with the valence edge raised as spin–orbit coupling raises r²SCAN's. The code is our DFT code, but for the channel's lattice and spin–orbit shift and the glass's ε∞, which are VASP's.", "check_against_measurements": {"summary": "This method failed its check, against internal photoemission from one group on 12 channels and photoemission from seven groups on silicon. Between channels, a change in the insulator's conduction edge over the channel's valence edge was 0.68 eV off (root mean square), where 0.5 was allowed and predicting no change gives 0.70. A change of insulator was 0.69 eV off for electrons, against 0.64, and 0.87 for holes, against 0.92. Without silica, both were about twice as far off as predicting no change. Against internal photoemission, the conduction edges of insulators other than silica lay 0.5 eV too low on silicon, on average, and 0.5 eV too high on germanium. Barriers for holes were 0.7 eV too high on average, and Al₂O₃'s and HfO₂'s on silicon 0.9 to 2.3 eV too high. Nine of the alloy channels weren't compared, SiGe among them. The channel's gap, which the barrier for electrons subtracts, is unchecked, as are the density, the permittivity and the bonds.", "properties": {}}, "caveats": ["The potential feels no long-range field, and it sets where the ions near the interface end up, and so the interface's dipole. Melting eight pairs again in r²SCAN moved their mean barriers by up to 0.7 eV, and the standard errors leave that out.", "A stack has a gap if r²SCAN gives it over 0.3 eV at its one k-point. The others are averaged in, and the mean is unsound if they are the majority.", "By our own rule, a cell is partly crystallised if its cations' strongest Bragg peak is over half a perfect crystal's. Glassy ones have 0.15 to 0.4 of it, and some lie between.", "The hybrid's gaps of these glasses can miss those of real films by about 2 eV either way. Silica's is 9.9 eV against a measured 8.9 (Afanas'ev and Stesmans, 2000)."], "against_photoemission": "This very pair wasn't compared. In the check's Al₂O₃ on Ge, the insulator's conduction edge over the channel's valence edge is 0.58 eV above one group's measured value, and the barrier for holes is 0.48 eV above what follows from that group's gap of the insulator. This design may miss by another amount.", "this_stack": {"electron_barrier_ev": 4.466, "hole_barrier_ev": 3.471, "r2scan_gap_at_one_k_point_ev": 0.717}, "mean_of_all_stacks": {"electron_barrier_ev": 4.314, "hole_barrier_ev": 3.623, "percent_with_a_gap": 60.0}, "partly_crystallised": false, "strongest_bragg_peak_of_the_cations": 0.194, "mean_atom_of_the_channel_faces": {"bonds_to_insulator_anions": 2.062, "bonds_to_insulator_cations": 0.0, "bonds_along_the_face": 0.0, "share_with_under_four_bonds": 0.188}, "largest_force_left_ev_angstrom": 0.517, "quench_ps": 13.8, "structure_from_learned_potential": {"lattice_angstrom": [[11.361, 0.0, 0.0], [0.0, 11.361, 0.0], [0.0, 0.0, 32.032]], "sites_fractional": [["Ge", 0.0209, 0.0207, 0.4374], ["Ge", 0.203, 0.2559, 0.4425], ["Ge", 0.9271, 0.4445, 0.4406], ["Ge", 0.2662, 0.7816, 0.4364], ["Ge", 0.4682, 0.0025, 0.4389], ["Ge", 0.7779, 0.2781, 0.4591], ["Ge", 0.5019, 0.4863, 0.4435], ["Ge", 0.7189, 0.6832, 0.4563], ["Ge", 0.0991, 0.3856, 0.3955], ["Ge", 0.3638, 0.1532, 0.4008], ["Ge", 0.1283, 0.8857, 0.3916], ["Ge", 0.3724, 0.6185, 0.4018], ["Ge", 0.6392, 0.3665, 0.4018], ["Ge", 0.8681, 0.1405, 0.4033], ["Ge", 0.6184, 0.8897, 0.4017], ["Ge", 0.8611, 0.6216, 0.4001], ["Ge", 0.9936, 0.245, 0.3531], ["Ge", 0.258, 0.0123, 0.3532], ["Ge", 0.997, 0.749, 0.356], ["Ge", 0.246, 0.5016, 0.356], ["Ge", 0.5053, 0.2564, 0.3562], ["Ge", 0.7568, 0.0051, 0.3576], ["Ge", 0.5004, 0.7446, 0.3575], ["Ge", 0.7444, 0.4976, 0.3538], ["Ge", 0.125, 0.125, 0.3103], ["Ge", 0.375, 0.375, 0.3103], ["Ge", 0.125, 0.625, 0.3103], ["Ge", 0.375, 0.875, 0.3103], ["Ge", 0.625, 0.125, 0.3103], ["Ge", 0.875, 0.375, 0.3103], ["Ge", 0.625, 0.625, 0.3103], ["Ge", 0.875, 0.875, 0.3103], ["Ge", 0.0, 0.0, 0.266], ["Ge", 0.25, 0.25, 0.266], ["Ge", 0.0, 0.5, 0.266], ["Ge", 0.25, 0.75, 0.266], ["Ge", 0.5, 0.0, 0.266], ["Ge", 0.75, 0.25, 0.266], ["Ge", 0.5, 0.5, 0.266], ["Ge", 0.75, 0.75, 0.266], ["Ge", 0.125, 0.375, 0.2217], ["Ge", 0.375, 0.125, 0.2217], ["Ge", 0.125, 0.875, 0.2217], ["Ge", 0.375, 0.625, 0.2217], ["Ge", 0.625, 0.375, 0.2217], ["Ge", 0.875, 0.125, 0.2217], ["Ge", 0.625, 0.875, 0.2217], ["Ge", 0.875, 0.625, 0.2217], ["Ge", 0.0, 0.25, 0.1773], ["Ge", 0.25, 0.0, 0.1773], ["Ge", 0.0, 0.75, 0.1773], ["Ge", 0.25, 0.5, 0.1773], ["Ge", 0.5, 0.25, 0.1773], ["Ge", 0.75, 0.0, 0.1773], ["Ge", 0.5, 0.75, 0.1773], ["Ge", 0.75, 0.5, 0.1773], ["Ge", 0.125, 0.125, 0.133], ["Ge", 0.375, 0.375, 0.133], ["Ge", 0.125, 0.625, 0.133], ["Ge", 0.375, 0.875, 0.133], ["Ge", 0.625, 0.125, 0.133], ["Ge", 0.875, 0.375, 0.133], ["Ge", 0.625, 0.625, 0.133], ["Ge", 0.875, 0.875, 0.133], ["Ge", 0.0013, 0.0049, 0.0899], ["Ge", 0.2577, 0.2418, 0.087], ["Ge", 0.0087, 0.4924, 0.0852], ["Ge", 0.2512, 0.7496, 0.0868], ["Ge", 0.5006, 0.9997, 0.0886], ["Ge", 0.7554, 0.2516, 0.0864], ["Ge", 0.504, 0.4939, 0.0881], ["Ge", 0.759, 0.7427, 0.0882], ["Ge", 0.1254, 0.3499, 0.04], ["Ge", 0.3932, 0.1248, 0.0401], ["Ge", 0.131, 0.8898, 0.0461], ["Ge", 0.3678, 0.6066, 0.0438], ["Ge", 0.629, 0.3721, 0.0404], ["Ge", 0.8982, 0.1397, 0.0425], ["Ge", 0.6337, 0.8772, 0.0482], ["Ge", 0.887, 0.6226, 0.0407], ["Ge", 0.0447, 0.2054, 0.9778], ["Ge", 0.2536, 0.008, 0.9965], ["Ge", 0.9886, 0.7862, 0.004], ["Ge", 0.2802, 0.4479, 0.9951], ["Ge", 0.5144, 0.2495, 0.987], ["Ge", 0.7796, 0.9882, 0.0064], ["Ge", 0.5262, 0.7218, 0.0113], ["Ge", 0.7427, 0.517, 0.9952], ["O", 0.6114, 0.5761, 0.7331], ["O", 0.6533, 0.3892, 0.7778], ["O", 0.4072, 0.2776, 0.6363], ["Si", 0.897, 0.1918, 0.5618], ["O", 0.9648, 0.2437, 0.5199], ["O", 0.4314, 0.8071, 0.8883], ["O", 0.5285, 0.4779, 0.6598], ["Si", 0.3292, 0.5915, 0.5779], ["O", 0.7774, 0.7299, 0.7541], ["Si", 0.8443, 0.1091, 0.9248], ["O", 0.1921, 0.3464, 0.4887], ["O", 0.4315, 0.3877, 0.4765], ["O", 0.8733, 0.2386, 0.766], ["O", 0.9179, 0.873, 0.6948], ["Si", 0.3609, 0.1154, 0.8155], ["Al", 0.0216, 0.8968, 0.7342], ["O", 0.5333, 0.8017, 0.809], ["O", 0.1953, 0.3704, 0.8796], ["Al", 0.9372, 0.3627, 0.7411], ["O", 0.7953, 0.9727, 0.6267], ["O", 0.4816, 0.4027, 0.8869], ["Al", 0.8266, 0.3862, 0.9042], ["O", 0.9576, 0.422, 0.8765], ["Al", 0.8876, 0.4902, 0.833], ["Si", 0.8505, 0.5398, 0.5255], ["O", 0.1853, 0.1375, 0.9758], ["O", 0.0657, 0.2162, 0.8235], ["Si", 0.1843, 0.2847, 0.8365], ["Si", 0.6464, 0.8924, 0.8086], ["O", 0.3208, 0.8789, 0.7497], ["O", 0.3183, 0.535, 0.5322], ["O", 0.0479, 0.5832, 0.9227], ["O", 0.4164, 0.3756, 0.9872], ["O", 0.5821, 0.6287, 0.8867], ["Al", 0.5144, 0.6, 0.6893], ["O", 0.8702, 0.6367, 0.823], ["O", 0.2159, 0.6694, 0.5914], ["Si", 0.8475, 0.4712, 0.6588], ["Si", 0.4794, 0.8188, 0.5761], ["Si", 0.0484, 0.358, 0.6138], ["O", 0.8165, 0.2408, 0.9152], ["O", 0.2216, 0.1229, 0.6924], ["Al", 0.0976, 0.8554, 0.5095], ["Si", 0.8139, 0.9535, 0.5768], ["O", 0.4932, 0.1693, 0.8184], ["O", 0.0689, 0.0354, 0.7575], ["O", 0.3746, 0.6345, 0.7092], ["O", 0.677, 0.8422, 0.4615], ["Si", 0.9451, 0.7229, 0.5765], ["Si", 0.5597, 0.4914, 0.7711], ["O", 0.8424, 0.4054, 0.7037], ["O", 0.2887, 0.9101, 0.9542], ["O", 0.5003, 0.9783, 0.9403], ["Al", 0.2294, 0.0252, 0.7382], ["O", 0.2719, 0.4047, 0.7018], ["Si", 0.2426, 0.9613, 0.5806], ["O", 0.2858, 0.1919, 0.8486], ["O", 0.8979, 0.5896, 0.5688], ["O", 0.7989, 0.0581, 0.7016], ["Si", 0.8636, 0.7466, 0.7926], ["O", 0.0333, 0.7545, 0.5405], ["O", 0.0014, 0.0525, 0.655], ["Si", 0.3122, 0.5116, 0.7304], ["Si", 0.1474, 0.7386, 0.628], ["O", 0.3797, 0.8815, 0.4519], ["O", 0.3031, 0.1247, 0.7699], ["O", 0.6434, 0.6437, 0.9789], ["Si", 0.466, 0.4022, 0.6233], ["O", 0.8644, 0.8692, 0.9867], ["Si", 0.607, 0.1361, 0.8461], ["Al", 0.7291, 0.6675, 0.7094], ["Al", 0.1503, 0.0201, 0.657], ["O", 0.667, 0.95, 0.7638], ["O", 0.5894, 0.9712, 0.6882], ["O", 0.1318, 0.1227, 0.4545], ["O", 0.6007, 0.735, 0.6813], ["O", 0.1627, 0.2961, 0.6377], ["O", 0.714, 0.9733, 0.5397], ["O", 0.9817, 0.8112, 0.7778], ["O", 0.988, 0.4531, 0.6444], ["O", 0.1609, 0.9123, 0.7026], ["O", 0.8268, 0.0135, 0.8883], ["Al", 0.8202, 0.8611, 0.8818], ["O", 0.476, 0.7604, 0.9594], ["Al", 0.0614, 0.3621, 0.5214], ["O", 0.1262, 0.5912, 0.8338], ["O", 0.1751, 0.8852, 0.6188], ["O", 0.9675, 0.4809, 0.4965], ["O", 0.9907, 0.925, 0.4772], ["O", 0.1706, 0.7555, 0.8863], ["O", 0.4392, 0.6851, 0.5814], ["Al", 0.381, 0.8579, 0.799], ["O", 0.9717, 0.4552, 0.7853], ["O", 0.9632, 0.2489, 0.6018], ["O", 0.094, 0.4131, 0.5701], ["Al", 0.3325, 0.3867, 0.5203], ["O", 0.9677, 0.0939, 0.9494], ["O", 0.5553, 0.0259, 0.484], ["O", 0.1887, 0.7071, 0.6733], ["O", 0.0689, 0.2807, 0.7313], ["O", 0.6188, 0.986, 0.8457], ["O", 0.6025, 0.1448, 0.8957], ["O", 0.7767, 0.8379, 0.8257], ["O", 0.8366, 0.8141, 0.5732], ["O", 0.7803, 0.4744, 0.9458], ["O", 0.7524, 0.4431, 0.531], ["Al", 0.0194, 0.1757, 0.7735], ["O", 0.5455, 0.8227, 0.5305], ["O", 0.0771, 0.7804, 0.96], ["Si", 0.2299, 0.667, 0.853], ["Al", 0.2885, 0.2359, 0.606], ["Si", 0.054, 0.7207, 0.9142], ["Al", 0.7027, 0.3648, 0.5776], ["Al", 0.7154, 0.2484, 0.7739], ["O", 0.1761, 0.961, 0.5374], ["O", 0.2362, 0.0829, 0.6087], ["Si", 0.6245, 0.9183, 0.5071], ["O", 0.3244, 0.7283, 0.8204], ["O", 0.7699, 0.4164, 0.6224], ["O", 0.633, 0.1654, 0.7387], ["O", 0.7601, 0.2257, 0.5633], ["O", 0.3647, 0.9798, 0.8289], ["Si", 0.5376, 0.8591, 0.6637], ["O", 0.2505, 0.4725, 0.9423], ["Al", 0.1904, 0.2785, 0.6948], ["O", 0.5867, 0.6076, 0.4645], ["O", 0.718, 0.1912, 0.8241], ["O", 0.3743, 0.914, 0.5739], ["O", 0.7348, 0.055, 0.9572], ["Al", 0.6069, 0.7183, 0.9286], ["O", 0.3376, 0.5857, 0.873], ["O", 0.3107, 0.2737, 0.5546], ["O", 0.2142, 0.3768, 0.8003], ["O", 0.9375, 0.777, 0.894], ["O", 0.1858, 0.7581, 0.48], ["Al", 0.1255, 0.498, 0.7911], ["O", 0.5417, 0.5573, 0.817], ["O", 0.3987, 0.8459, 0.6692], ["Al", 0.2912, 0.7867, 0.7031], ["O", 0.8098, 0.6054, 0.6703], ["Al", 0.5946, 0.4831, 0.864], ["O", 0.201, 0.5715, 0.7527], ["Al", 0.6311, 0.0015, 0.9141], ["Si", 0.4113, 0.8731, 0.9318], ["Si", 0.8807, 0.9879, 0.6679], ["O", 0.5663, 0.8605, 0.6135], ["Al", 0.4654, 0.6851, 0.851], ["O", 0.3531, 0.4867, 0.6102], ["Al", 0.0828, 0.4377, 0.9125], ["O", 0.5521, 0.3845, 0.5834], ["O", 0.4275, 0.4618, 0.756], ["Si", 0.6703, 0.0395, 0.7225], ["O", 0.0337, 0.3365, 0.9508], ["O", 0.0074, 0.7274, 0.6216], ["Al", 0.3372, 0.4422, 0.8957], ["O", 0.6876, 0.8426, 0.9121], ["O", 0.9126, 0.0481, 0.5622], ["O", 0.7457, 0.444, 0.86], ["O", 0.8113, 0.6541, 0.4978]]}, "structure_after_r2scan": {"lattice_angstrom": [[11.361, 0.0, 0.0], [0.0, 11.361, 0.0], [0.0, 0.0, 32.032]], "sites_fractional": [["Ge", 0.0061, 0.0215, 0.44], ["Ge", 0.1918, 0.25, 0.4412], ["Ge", 0.9219, 0.4438, 0.4396], ["Ge", 0.2591, 0.7774, 0.439], ["Ge", 0.4648, 0.9899, 0.4393], ["Ge", 0.7814, 0.2871, 0.4959], ["Ge", 0.5089, 0.4722, 0.4445], ["Ge", 0.7172, 0.6804, 0.4561], ["Ge", 0.0957, 0.3888, 0.3958], ["Ge", 0.3608, 0.1462, 0.4031], ["Ge", 0.1212, 0.8852, 0.3926], ["Ge", 0.3711, 0.6133, 0.4024], ["Ge", 0.6485, 0.3463, 0.4001], ["Ge", 0.8458, 0.1495, 0.4025], ["Ge", 0.6068, 0.8914, 0.3941], ["Ge", 0.8627, 0.6223, 0.4002], ["Ge", 0.9895, 0.2434, 0.3539], ["Ge", 0.254, 0.009, 0.354], ["Ge", 0.9943, 0.7493, 0.3553], ["Ge", 0.2457, 0.4983, 0.3553], ["Ge", 0.5005, 0.2519, 0.3558], ["Ge", 0.7556, 0.0037, 0.3555], ["Ge", 0.4954, 0.739, 0.3563], ["Ge", 0.7435, 0.494, 0.3542], ["Ge", 0.125, 0.125, 0.3103], ["Ge", 0.375, 0.375, 0.3103], ["Ge", 0.125, 0.625, 0.3103], ["Ge", 0.375, 0.875, 0.3103], ["Ge", 0.625, 0.125, 0.3103], ["Ge", 0.875, 0.375, 0.3103], ["Ge", 0.625, 0.625, 0.3103], ["Ge", 0.875, 0.875, 0.3103], ["Ge", 0.0, 0.0, 0.266], ["Ge", 0.25, 0.25, 0.266], ["Ge", 0.0, 0.5, 0.266], ["Ge", 0.25, 0.75, 0.266], ["Ge", 0.5, 0.0, 0.266], ["Ge", 0.75, 0.25, 0.266], ["Ge", 0.5, 0.5, 0.266], ["Ge", 0.75, 0.75, 0.266], ["Ge", 0.125, 0.375, 0.2217], ["Ge", 0.375, 0.125, 0.2217], ["Ge", 0.125, 0.875, 0.2217], ["Ge", 0.375, 0.625, 0.2217], ["Ge", 0.625, 0.375, 0.2217], ["Ge", 0.875, 0.125, 0.2217], ["Ge", 0.625, 0.875, 0.2217], ["Ge", 0.875, 0.625, 0.2217], ["Ge", 0.0, 0.25, 0.1773], ["Ge", 0.25, 0.0, 0.1773], ["Ge", 0.0, 0.75, 0.1773], ["Ge", 0.25, 0.5, 0.1773], ["Ge", 0.5, 0.25, 0.1773], ["Ge", 0.75, 0.0, 0.1773], ["Ge", 0.5, 0.75, 0.1773], ["Ge", 0.75, 0.5, 0.1773], ["Ge", 0.125, 0.125, 0.133], ["Ge", 0.375, 0.375, 0.133], ["Ge", 0.125, 0.625, 0.133], ["Ge", 0.375, 0.875, 0.133], ["Ge", 0.625, 0.125, 0.133], ["Ge", 0.875, 0.375, 0.133], ["Ge", 0.625, 0.625, 0.133], ["Ge", 0.875, 0.875, 0.133], ["Ge", 0.0012, 0.0042, 0.0901], ["Ge", 0.2521, 0.2457, 0.0876], ["Ge", 0.0076, 0.4907, 0.0858], ["Ge", 0.2533, 0.7466, 0.0876], ["Ge", 0.5041, 0.9942, 0.0901], ["Ge", 0.7586, 0.2481, 0.0876], ["Ge", 0.502, 0.4944, 0.0893], ["Ge", 0.7562, 0.7435, 0.0884], ["Ge", 0.1185, 0.3497, 0.0391], ["Ge", 0.3739, 0.1028, 0.0443], ["Ge", 0.1259, 0.88, 0.047], ["Ge", 0.3664, 0.6027, 0.0439], ["Ge", 0.6421, 0.3823, 0.0434], ["Ge", 0.8936, 0.1344, 0.042], ["Ge", 0.6288, 0.8724, 0.0465], ["Ge", 0.882, 0.6191, 0.0414], ["Ge", 0.0326, 0.2031, 0.9812], ["Ge", 0.2358, 0.9995, 0.9957], ["Ge", 0.9843, 0.7784, 0.0046], ["Ge", 0.2704, 0.4502, 0.9965], ["Ge", 0.4885, 0.2607, 0.015], ["Ge", 0.7785, 0.9806, 0.0085], ["Ge", 0.5221, 0.7154, 0.0121], ["Ge", 0.7393, 0.5236, 0.9928], ["O", 0.6011, 0.5647, 0.7329], ["O", 0.6444, 0.3779, 0.7774], ["O", 0.4046, 0.2678, 0.635], ["Si", 0.8952, 0.1853, 0.5639], ["O", 0.949, 0.2522, 0.5213], ["O", 0.4416, 0.7994, 0.8922], ["O", 0.5207, 0.4704, 0.6593], ["Si", 0.3188, 0.5814, 0.5775], ["O", 0.7703, 0.7109, 0.7553], ["Si", 0.8394, 0.0999, 0.9254], ["O", 0.1879, 0.3405, 0.4889], ["O", 0.4364, 0.3791, 0.4792], ["O", 0.8624, 0.2255, 0.7681], ["O", 0.903, 0.8677, 0.6947], ["Si", 0.3487, 0.1025, 0.8176], ["Al", 0.0087, 0.8862, 0.7338], ["O", 0.5257, 0.7899, 0.8074], ["O", 0.1857, 0.3604, 0.8809], ["Al", 0.9266, 0.3485, 0.7427], ["O", 0.7847, 0.977, 0.6262], ["O", 0.4724, 0.3935, 0.8874], ["Al", 0.8149, 0.3747, 0.9036], ["O", 0.9469, 0.4104, 0.8766], ["Al", 0.8768, 0.4783, 0.8331], ["Si", 0.8565, 0.5414, 0.5253], ["O", 0.1748, 0.1341, 0.9789], ["O", 0.0544, 0.2036, 0.8253], ["Si", 0.1734, 0.2718, 0.8382], ["Si", 0.6411, 0.8796, 0.8055], ["O", 0.3092, 0.8676, 0.7503], ["O", 0.3056, 0.5226, 0.5323], ["O", 0.04, 0.5736, 0.923], ["O", 0.4, 0.36, 0.9894], ["O", 0.5739, 0.6188, 0.8854], ["Al", 0.5043, 0.5911, 0.6896], ["O", 0.8669, 0.626, 0.8247], ["O", 0.2052, 0.6583, 0.5915], ["Si", 0.8436, 0.4618, 0.6607], ["Si", 0.471, 0.8077, 0.5759], ["Si", 0.0445, 0.3498, 0.6157], ["O", 0.8038, 0.2306, 0.9164], ["O", 0.213, 0.1103, 0.6936], ["Al", 0.085, 0.8466, 0.5105], ["Si", 0.8033, 0.9488, 0.5772], ["O", 0.4791, 0.1599, 0.8206], ["O", 0.0564, 0.0229, 0.7582], ["O", 0.3644, 0.6223, 0.7096], ["O", 0.6757, 0.8334, 0.4654], ["Si", 0.9343, 0.7167, 0.5785], ["Si", 0.5498, 0.4789, 0.7706], ["O", 0.8351, 0.3925, 0.7045], ["O", 0.2765, 0.91, 0.9521], ["O", 0.4957, 0.9639, 0.9504], ["Al", 0.2169, 0.0124, 0.7395], ["O", 0.2615, 0.3906, 0.7021], ["Si", 0.2343, 0.9499, 0.5816], ["O", 0.2722, 0.177, 0.8511], ["O", 0.882, 0.5837, 0.5718], ["O", 0.7898, 0.0573, 0.7006], ["Si", 0.8568, 0.7332, 0.7933], ["O", 0.0183, 0.7433, 0.5407], ["O", 0.9944, 0.0435, 0.6542], ["Si", 0.3022, 0.4985, 0.7302], ["Si", 0.1398, 0.7281, 0.6286], ["O", 0.3704, 0.8766, 0.4558], ["O", 0.2885, 0.1106, 0.7723], ["O", 0.633, 0.6415, 0.9767], ["Si", 0.4578, 0.3952, 0.6229], ["O", 0.8603, 0.8614, 0.9881], ["Si", 0.5949, 0.1206, 0.8466], ["Al", 0.7192, 0.6564, 0.7098], ["Al", 0.1428, 0.0081, 0.6579], ["O", 0.6681, 0.9302, 0.76], ["O", 0.5815, 0.9631, 0.6868], ["O", 0.1105, 0.1271, 0.4584], ["O", 0.5921, 0.7254, 0.6822], ["O", 0.1563, 0.2828, 0.6382], ["O", 0.7047, 0.9682, 0.5407], ["O", 0.9733, 0.799, 0.7774], ["O", 0.9843, 0.4439, 0.6465], ["O", 0.1487, 0.9004, 0.7031], ["O", 0.8246, 0.0035, 0.8894], ["Al", 0.8091, 0.8525, 0.882], ["O", 0.4539, 0.7473, 0.9625], ["Al", 0.0622, 0.3668, 0.5212], ["O", 0.1209, 0.5791, 0.8342], ["O", 0.1688, 0.874, 0.6203], ["O", 0.9725, 0.4855, 0.4993], ["O", 0.9805, 0.9225, 0.4795], ["O", 0.1614, 0.7461, 0.8864], ["O", 0.429, 0.6739, 0.5809], ["Al", 0.3737, 0.849, 0.7989], ["O", 0.9628, 0.4426, 0.7861], ["O", 0.9534, 0.2424, 0.6041], ["O", 0.0866, 0.4037, 0.5719], ["Al", 0.3277, 0.3753, 0.5194], ["O", 0.9614, 0.0894, 0.951], ["O", 0.5492, 0.0153, 0.485], ["O", 0.1796, 0.6944, 0.6739], ["O", 0.058, 0.2666, 0.7324], ["O", 0.6123, 0.977, 0.8394], ["O", 0.5867, 0.1204, 0.8964], ["O", 0.7687, 0.8245, 0.8255], ["O", 0.8282, 0.8103, 0.5764], ["O", 0.7718, 0.4651, 0.9453], ["O", 0.7614, 0.4319, 0.5302], ["Al", 0.0089, 0.1627, 0.7752], ["O", 0.5408, 0.8129, 0.5317], ["O", 0.0708, 0.7702, 0.9601], ["Si", 0.2224, 0.6567, 0.8537], ["Al", 0.2837, 0.2241, 0.606], ["Si", 0.0443, 0.7114, 0.9142], ["Al", 0.6968, 0.3669, 0.5798], ["Al", 0.7041, 0.2357, 0.7762], ["O", 0.1603, 0.9508, 0.5401], ["O", 0.2314, 0.0715, 0.6098], ["Si", 0.6196, 0.9067, 0.507], ["O", 0.3185, 0.7215, 0.8224], ["O", 0.7686, 0.4039, 0.6237], ["O", 0.622, 0.1494, 0.7418], ["O", 0.7561, 0.2283, 0.5575], ["O", 0.3553, 0.9664, 0.8309], ["Si", 0.5286, 0.8487, 0.6639], ["O", 0.2468, 0.4672, 0.9433], ["Al", 0.18, 0.2644, 0.6961], ["O", 0.5943, 0.5896, 0.4666], ["O", 0.7035, 0.1888, 0.8275], ["O", 0.3647, 0.9017, 0.5738], ["O", 0.7312, 0.0471, 0.9592], ["Al", 0.5801, 0.7184, 0.9253], ["O", 0.3307, 0.578, 0.8741], ["O", 0.3043, 0.2645, 0.5549], ["O", 0.2043, 0.3628, 0.8017], ["O", 0.9261, 0.768, 0.8955], ["O", 0.1764, 0.7509, 0.4821], ["Al", 0.1172, 0.4847, 0.7919], ["O", 0.5311, 0.5454, 0.8163], ["O", 0.3903, 0.8339, 0.6705], ["Al", 0.2812, 0.775, 0.7037], ["O", 0.8033, 0.5949, 0.6711], ["Al", 0.5843, 0.4724, 0.8636], ["O", 0.192, 0.5576, 0.7532], ["Al", 0.622, 0.9915, 0.9218], ["Si", 0.4035, 0.8662, 0.9352], ["Si", 0.8713, 0.9844, 0.6676], ["O", 0.5565, 0.8481, 0.6139], ["Al", 0.4597, 0.6737, 0.8493], ["O", 0.3435, 0.4771, 0.6103], ["Al", 0.0705, 0.4278, 0.9122], ["O", 0.5478, 0.3827, 0.5831], ["O", 0.4175, 0.4487, 0.7558], ["Si", 0.663, 0.029, 0.7218], ["O", 0.0232, 0.331, 0.9519], ["O", 0.9993, 0.7191, 0.6229], ["Al", 0.3283, 0.433, 0.8962], ["O", 0.6762, 0.8385, 0.9132], ["O", 0.904, 0.0444, 0.5621], ["O", 0.7357, 0.4346, 0.8597], ["O", 0.8062, 0.6502, 0.4994]]}, "definitions": "The barrier for holes is the channel's valence edge less the insulator's, and that for electrons is the insulator's conduction edge less the channel's. By our own rule, the glass's valence edge passes over one filled level for every 20 anions, which in oxides usually puts it 0.2 to 0.7 eV under the highest, and with nitrogen can put it further. Its conduction edge passes over up to as many empty levels that are spread over fewer than ten atoms.", "run_times": ["r²SCAN and HSE06 on the channel's crystal in our DFT code (8 atoms): 44 s on 16 vCPUs (Intel Xeon).", "melt, quench and vibrations of the glass with PET-MAD, 6 runs (121 atoms): 1,973 to 2,787 s each on 4 vCPUs (AMD EPYC).", "r²SCAN relaxation of the glass in our DFT code, 6 runs (121 atoms): 88 to 274 s each on 16 vCPUs (AMD EPYC).", "levels of the glass in our DFT code, once with HSE06 and twice with dielectric-dependent PBE0, 6 runs (121 atoms): 221 to 248 s each on 16 vCPUs (AMD EPYC).", "melt and quench of the insulator on the channel with PET-MAD, 10 runs (247 atoms): 1,041 to 1,520 s each on 16 vCPUs (AMD EPYC, Intel Xeon).", "r²SCAN relaxation of the stack in our DFT code, 10 runs (247 atoms): 175 to 383 s each on 16 vCPUs (AMD EPYC, Intel Xeon)."]}